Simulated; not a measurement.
{"formula": "BaZrO3", "space_group": "Pm-3m", "property": "effective masses", "method": {"name": "r²SCAN without spin–orbit coupling or phonons, as the bare bands' conductivity masses, averaged over each edge's carriers at 300 K", "program": "The DFT code and BoltzTraP2 26.3.1", "known_error": "In our tests against HSE06 with spin–orbit coupling, r²SCAN's mean masses were 8% off for the electrons of 12 semiconductors and 13% off for the holes of nine, which were mostly too light."}, "notes": ["The distance to the next band is the least at one k-point, among the states within 0.1 eV of the edge.", "The remaining notes are on the crystal's structure and ground state.", "The gap in r²SCAN is typically 20 to 30% too narrow, by our tests."], "values": {"electron_mass_mₑ": 0.55, "electron_density_of_states_mass_mₑ": 1.5, "effective_density_of_conduction_states_at_300_K_per_cm3": 4.8e+19, "conduction_bottom_at": "Γ", "distance_to_the_next_conduction_band_eV": 0.0, "hole_mass_mₑ": 2.0, "hole_density_of_states_mass_mₑ": 6.8, "effective_density_of_valence_states_at_300_K_per_cm3": 4.4e+20, "valence_top_at": "R", "distance_to_the_next_valence_band_eV": 0.0}, "structure": {"cell": {"a": 4.205}, "sites": [["Ba", "1a", 0, 0, 0], ["Zr", "1b", 0.5, 0.5, 0.5], ["O", "3c", 0, 0.5, 0.5]], "relaxed_in": "r²SCAN", "starting_structure": "a measured one from the Crystallography Open Database"}, "ground_state": {"method": "r²SCAN", "program": "dft", "energy_above_hull_meV_per_atom": 0, "magnetic_order": "none"}, "notes_on_the_results": {"notes": ["Three bands meet at the conduction bottom.", "Three bands meet at the valence top."]}, "run_times": {"this_property": ["r²SCAN single point with band energies, 6 runs (5 atoms, 128 k-points): from 2 s (bands at 40 k-points) to 5 s (bands at 320 k-points) on 4 vCPUs (AMD EPYC), summing to 18 s.", "BoltzTraP2, band interpolation and Boltzmann transport (5 atoms, 6 bands, 476 irreducible k-points): 34 s on 4 vCPUs (AMD EPYC).", "Together these used 3.5 vCPU-minutes."]}}